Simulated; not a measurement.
{"formula": "BaTiO3", "space_group": "Amm2", "property": "Seebeck coefficient against doping and temperature", "of": {"carriers": "holes"}, "method": {"name": "Boltzmann equation at a constant relaxation time, on r²SCAN's bands with spin–orbit coupling", "program": "The DFT code and BoltzTraP2 26.3.1"}, "notes": ["BoltzTraP2 interpolated the bands from 363 k-points that symmetry leaves distinct, and misses further points near the edges by about 1 meV.", "Each mass is that of one parabolic band with as many holes and the same conductivity or Seebeck coefficient.", "The values without an axis are for grains of all orientations side by side.", "While one sign of carrier conducts, the coefficient depends on how the relaxation time changes with energy, and not on its length. The second set of values has scattering in proportion to the density of states, which in doped crystals missed measurements by more, nearly always falling short, and sometimes had the wrong sign.", "Doping only moves the Fermi level in the static crystal's bands, which is crude at 10²¹ per cm³. Phonon drag and polarons are left out, and whether the crystal can be so doped or so heated isn't calculated.", "The remaining notes are on the crystal's structure and ground state.", "The gap in r²SCAN is typically 20 to 30% too narrow, by our tests."], "caution": "Some of these results are doubtful; see the notes after them.", "values": {"net_doping_per_cm3": [1e+18, 1e+19, 1e+20, 1e+21], "seebeck_coefficient_microvolt_per_K": {"300 K": [708, 510, 314, 131], "600 K": [784, 586, 388, 195], "900 K": [830, 632, 434, 239]}, "seebeck_coefficient_with_scattering_by_density_of_states_microvolt_per_K": {"300 K": [635, 438, 253, 114], "600 K": [747, 549, 352, 167], "900 K": [792, 594, 396, 202]}, "seebeck_coefficient_by_axis_microvolt_per_K": {"a": {"300 K": [703, 505, 310, 129], "600 K": [778, 580, 382, 188], "900 K": [820, 621, 423, 227]}, "b": {"300 K": [712, 514, 318, 133], "600 K": [791, 593, 395, 202], "900 K": [840, 642, 444, 249]}, "c": {"300 K": [713, 515, 318, 132], "600 K": [790, 592, 394, 201], "900 K": [840, 642, 444, 250]}}, "conductivity_over_relaxation_time_1e18_per_ohm_m_s": {"300 K": [0.015, 0.15, 1.5, 15], "600 K": [0.014, 0.14, 1.4, 14], "900 K": [0.014, 0.14, 1.4, 13]}, "conductivity_over_relaxation_time_by_axis_1e18_per_ohm_m_s": {"a": {"300 K": [0.024, 0.24, 2.3, 22], "600 K": [0.021, 0.21, 2.1, 21], "900 K": [0.02, 0.2, 1.9, 19]}, "b": {"300 K": [0.011, 0.11, 1.1, 11], "600 K": [0.01, 0.1, 1.0, 10], "900 K": [0.01, 0.1, 1.0, 10]}, "c": {"300 K": [0.011, 0.11, 1.1, 11], "600 K": [0.011, 0.11, 1.1, 11], "900 K": [0.011, 0.11, 1.1, 11]}}, "fermi_level_below_the_valence_band_top_eV": {"300 K": [-0.14, -0.08, -0.02, 0.07], "600 K": [-0.34, -0.22, -0.1, 0.04], "900 K": [-0.56, -0.38, -0.2, -0.01]}, "conductivity_mass_in_electron_masses": {"300 K": [1.8, 1.8, 1.9, 1.9], "600 K": [2.0, 2.0, 2.0, 2.0], "900 K": [2.1, 2.1, 2.1, 2.1]}, "seebeck_mass_in_electron_masses": {"300 K": [5.3, 5.3, 5.3, 5.0], "600 K": [4.8, 4.8, 4.8, 4.6], "900 K": [4.5, 4.5, 4.5, 4.5]}, "highest_power_factor_over_relaxation_time_1e10_W_per_m_K2_s": {"300 K": 26, "600 K": 53, "900 K": 76}, "doping_at_that_power_factor_per_cm3": {"300 K": 7e+20, "600 K": 1e+21, "900 K": 1e+21}, "seebeck_coefficient_at_that_power_factor_microvolt_per_K": {"300 K": 157, "600 K": 195, "900 K": 239}, "gap_of_these_bands_eV": 2.66}, "structure": {"cell": {"a": 3.963, "b": 5.716, "c": 5.749}, "sites": [["Ba", "2a", 0, 0, 0], ["Ti", "2b", 0.5, 0, 0.4844], ["O", "2a", 0, 0, 0.5181], ["O", "4e", 0.5, 0.243, 0.2713]], "relaxed_in": "r²SCAN", "starting_structure": "a measured one from the Crystallography Open Database"}, "ground_state": {"method": "r²SCAN", "program": "dft", "energy_above_hull_meV_per_atom": 0, "magnetic_order": "none"}, "notes_on_the_results": {"notes": ["The bands have a gap of 2.66 eV, against a gap of 2.66 eV without spin–orbit coupling.", "Within 0.3 eV of their top, the valence bands have maxima at the zone-boundary point k = (0.5, 0, 1) (one valley), at the zone-boundary point k = (0.5, 0, 1) (one valley, 0.03 eV lower) and at the zone-boundary point k = (0.5, 0, 1) (one valley, 0.22 eV lower). Here k is in the reciprocal axes of the conventional cell. Valleys with a barrier of under 15 meV between them count as one.", "The highest power factor is sought among the dopings of 10¹⁷ to 10²¹ per cm³ that give the coefficient the carriers' own sign, and leave the Fermi level within 0.5 eV of the gap. At 600 and 900 K it is still rising at one of those limits."], "on_the_method": {"known_error": "In our only tests with gaps over 1 eV in r²SCAN, on three oxides and TiCoSb, whose gaps reach 2.2 eV, it fell short of all 14 measured coefficients, typically by a third."}}, "run_times": {"this_property": ["r²SCAN+SOC single point with band energies, 2 runs (5 atoms, 128 k-points): 8 s (bands at 111 k-points) and 16 s (bands at 267 k-points) on 16 vCPUs (AMD EPYC).", "r²SCAN+SOC single point with band energies (5 atoms, 128 k-points, bands at 25 k-points): 13 s on 4 vCPUs (AMD EPYC).", "BoltzTraP2, band interpolation and Boltzmann transport (5 atoms, 14 bands, 363 irreducible k-points): 17 s on 4 vCPUs (AMD EPYC).", "BoltzTraP2, band interpolation and search for valleys (5 atoms, 14 bands, 363 irreducible k-points): 7 s on 4 vCPUs (AMD EPYC).", "Together these used 8.9 vCPU-minutes."]}}